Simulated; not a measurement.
{"formula": "Bi4Ge3O12", "space_group": "I-43d", "property": "electronic permittivity and Born charges", "method": {"name": "HSE06 perturbation theory, with the ions held, on the structure from r²SCAN", "program": "dft", "known_error": "In our tests of HSE06 on 19 crystals without moments, the electronic permittivity was typically 2% from the measured one, and at worst 35% too low."}, "notes": ["The indices and the reflectance, at normal incidence, hold well below the gap and above the vibrations, and the polarisability is by Clausius and Mossotti's relation.", "Tensors have x along a and y in the plane of a and b, and a Born tensor is that of the atom at its site's listed position, with a row for each direction of the field.", "The structure's stability wasn't tested in HSE06.", "The values leave out spin–orbit coupling.", "The remaining notes are on the crystal's structure and ground state.", "With spin–orbit coupling a gap in r²SCAN is usually too narrow, so it needn't be nearer the real one than the gap without."], "caution": "The crystal's structure or ground state is in some doubt; see the notes after the results.", "values": {"electronic_permittivity": 3.97, "refractive_index": 1.99, "principal_refractive_indices": [1.993, 1.993, 1.993], "birefringence": 0.0, "reflectance_below_the_gap": 0.11, "electronic_polarisability_Å3_per_formula_unit": 34.8, "electronic_permittivity_tensor": [[3.97, 0, 0], [0, 3.97, 0], [0, 0, 3.97]], "born_charges_e": [{"site": "Bi", "mean": 4.27, "tensor": [[4.27, -0.38, -0.36], [-0.36, 4.27, -0.38], [-0.38, -0.36, 4.27]]}, {"site": "Ge", "mean": 3.72, "tensor": [[3.42, 0, 0], [0, 3.87, -0.15], [0, 0.15, 3.87]]}, {"site": "O", "mean": -2.35, "tensor": [[-3.12, 0.62, -0.44], [0.07, -2.57, 0.34], [-0.58, 0.56, -1.37]]}]}, "measured": ["The measured electronic permittivity is 4.33, at room temperature, by infrared reflectivity, on a single crystal (Pylypets et al., arXiv:2410.20983, 2024).", "The measured refractive index is 2.109, for light of 589 nm (quoted by Fernandez et al., Scientific Reports, 2020).", "An index that is measured with visible or near-infrared light lies above its long-wavelength limit, and the more so the nearer the light is to the gap.", "Measured: electronic permittivity 4.335 (cubic eulytite, single crystal, 300 K, IR reflectivity).", "Measured: refractive index 2.15 (298 K).", "Measured: refractive index 2.15 (undoped).", "Measured: refractive index 2.07 (single crystal, at 850 nm)."], "structure": {"cell": {"a": 10.543}, "sites": [["Bi", "16c", 0.0865, 0.0865, 0.0865], ["Ge", "12a", 0.375, 0, 0.25], ["O", "48e", 0.0383, 0.1238, 0.6804]], "relaxed_in": "r²SCAN", "starting_structure": "a measured one from the Crystallography Open Database"}, "ground_state": {"method": "r²SCAN", "program": "dft", "energy_above_hull_meV_per_atom": 0, "magnetic_order": "none"}, "notes_on_the_results": {"notes": ["The remaining notes are on the crystal's structure and ground state.", "The ground state's band edges weren't searched for again with spin–orbit coupling, so its gap with that may be too wide.", "Without spin–orbit coupling, a wide gap in r²SCAN of an oxide of Bi is typically within about 10% of the measured edge of absorption."]}, "run_times": {"this_property": ["HSE06 single point (38 atoms, 2×2×2 k-mesh): 89 s on 16 vCPUs (Intel Xeon).", "HSE06 DFPT permittivity and Born charges with their ground state (38 atoms, 2×2×2 k-mesh): 8.5 min on 16 vCPUs (AMD EPYC).", "Together these used 2.7 vCPU-hours."]}}